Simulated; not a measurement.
{"formula": "Sn2MoO6", "space_group": "P321", "property": "Bader charges", "method": {"name": "r²SCAN+U (U = 2.7 eV on Mo), with Bader's analysis of the density", "program": "our DFT code", "known_error": "In our tests on over 100 crystals, our DFT code's and VASP's mean charges of an element differed by 0.01 e in the median, and by about 0.3 e at most, in perchlorates, where our DFT code's match a calculation with all the electrons."}, "notes": ["A Bader charge is not an oxidation state: in a salt it's usually smaller, and in an alloy it also counts how the atoms share the space.", "Our own script averages the atoms' charges, and gives any maximum of the density on a bond between two like atoms of a non-metal or metalloid to those atoms.", "The values leave out spin–orbit coupling.", "The remaining notes are on the crystal's structure and ground state.", "The gap in r²SCAN+U may be too narrow, but a U on Mo or W can also open a gap in a crystal that is really a metal.", "r²SCAN+U can choose the wrong magnetic order, or give one to a crystal that really has none."], "structure": {"cell": {"a": 8.951, "c": 4.589}, "sites": [["Sn", "3e", 0.3575, 0, 0], ["Sn", "3f", 0.6921, 0, 0.5], ["Mo", "1a", 0, 0, 0], ["Mo", "2d", "1/3", "2/3", 0.496], ["O", "6g", 0.0998, 0.2216, 0.2317], ["O", "6g", 0.1127, 0.5729, 0.2588], ["O", "6g", 0.2173, 0.4452, 0.7332]], "relaxed_in": "r²SCAN+U (U = 2.7 eV on Mo)", "starting_structure": "a calculated one from the Alexandria database"}, "values": {"mean_charges_e": {"Sn": 2.6, "Mo": 2.4, "O": -1.27}, "mean_basin_volumes_Å3": {"Sn": 10.1, "Mo": 10.3, "O": 12.6}}, "ground_state": {"method": "r²SCAN+U", "program": "our DFT code", "energy_above_hull_meV_per_atom": 88, "magnetic_order": "antiferromagnetic"}, "notes_on_the_results": {"notes": ["The remaining notes are on the crystal's structure and ground state.", "Another structure of this formula, one from Alexandria in space group P4_2/mnm, lies 71 meV per atom below the crystal."]}, "run_times": {"this_property": ["Our DFT code, r²SCAN+U single point with Bader charges (54 atoms, 72 k-points, spin-polarised): 72 s on 16 vCPUs (AMD EPYC)."]}}